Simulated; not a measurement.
{"formula": "SrAu4Sn12", "space_group": "Im-3", "property": "Mössbauer parameters", "of": {"nucleus": "197Au"}, "method": {"name": "r²SCAN", "program": "dft", "known_error": "Those of linear gold(I) were 11 to 38% too small, and those of square-planar gold(III) up to 1.9 mm/s off, most of all where the measured one is near zero."}, "notes": ["Spin–orbit coupling is left out, which can move the gradients at and beside Au and Sn. In our tests it moved some heavy elements' by next to nothing, and Bi's in Bi₂Se₃ by over half.", "The line was fitted to shifts from −1.47 to +2.45 mm/s, so one outside that range may be further off.", "The remaining notes are on the crystal's structure and ground state.", "r²SCAN puts grey tin, the reference for Sn, about 0.1 eV per atom too far below white tin, the metal (against the real difference in Mehl et al., arXiv:2010.07168). So a metal's formation energy can be about 0.1 eV too high for each Sn atom, as our fit to measured intermetallics also finds, with a wide scatter. That changes its energy above the hull only where elemental Sn is a competing phase."], "structure": {"cell": {"a": 9.643}, "sites": [["Sr", "2a", 0, 0, 0], ["Au", "8c", 0.25, 0.25, 0.25], ["Sn", "24g", 0, 0.1546, 0.3499]], "relaxed_in": "r²SCAN", "starting_structure": "a calculated one from the Alexandria database"}, "values": {"sites": {"Au": {"isomer_shift_mm_per_s": null, "quadrupole_splitting_mm_per_s": 0.84, "Vzz_1e21_V_per_m2": 7.93, "asymmetry": 0, "Vzz_axis": "along ⟨111⟩"}}}, "ground_state": {"method": "r²SCAN", "program": "dft", "energy_above_hull_meV_per_atom": 15, "magnetic_order": "none"}, "notes_on_the_results": {"notes": ["The parameters are for atoms at rest. Velocities are for the γ ray of 77.3 keV. The splitting has the sign of eQVzz, for the ground level's tabulated quadrupole moment Q of +547 mb (Stone, IAEA, INDC(NDS)-0833, 2021).", "At Au the isomer shift comes out as +3.45 mm/s.", "By Löwdin's projections in the DFT code, Au's d orbitals hold 9.53 electrons, and dxy + dx²−y² − (dxz + dyz)/2 − dz² is −0.04, with z along the axis of Vzz. These counts move charge from anions to cations, so they compare only between sites with like neighbours, and to about 0.03 electron. A positive imbalance makes Vzz more positive, but uneven p orbitals, which aren't counted, often outweigh it.", "The isomer shift is against a source in Pt, from the density at the nucleus by a straight line that is fitted to the measured shifts of 12 sites. It misses those by nearly a fifth of their range, so the shift isn't given as a value."]}, "run_times": {"this_property": ["r²SCAN single point with electric field gradients (17 atoms, 8×8×8 k-mesh): 83 s on 4 vCPUs (Intel Xeon).", "r²SCAN single point with electric field gradients on a coarser k-mesh as a check (17 atoms, 6×6×6 k-mesh): 40 s on 4 vCPUs (Intel Xeon).", "r²SCAN single point (17 atoms, 6×6×6 k-mesh): 20 s on 4 vCPUs (AMD EPYC).", "Together these used 9.5 vCPU-minutes."]}}